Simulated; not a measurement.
{"formula": "LiTaO3", "space_group": "R3c", "property": "a dopant's or impurity's charge states, levels and formation energy", "of": {"defect": "Sr on Ta's site"}, "series": ["Guests on Ta's site in LiTaO3 (R3c)", "Sr on Ta's site in different crystals"], "results": {"r²SCAN": {"method": {"name": "r²SCAN supercell at one k-point, searched from several starting structures in PBEsol, corrected for its size, and set against HSE06's band edges, with the energies of the states that are stable or nearly so from a larger supercell of 190 atoms", "program": "VASP 6.6.1 for the supercells and the alignment of the band edges, and our DFT code for the host's permittivities, gap in HSE06 and competing phases, with our own scripts for the search, the relaxations and the size correction", "known_error": "As it's run here, against 16 measured levels of s and p elements on a site (12 in Si or Ge), this method was 0.09 eV off on average, or 7% of the gap (34% at worst), where guessing mid-gap is 31% off. That passed our mark. It gave no value for 2 more. The tests of the method as it's run here weren't blind: the calculation, and our rules for which values count, were refined after results on those cases had been seen, though nothing was fitted to them. Localised holes have come out as much as 0.8 eV too deep, which for Zn in Ga₂O₃ was 108% of the measured depth. Formation energies were checked only for 8 interstitial 3d metals in Si, and were 0.43 eV (16%) from measured ones on average, and mostly too low.", "formation_energies": "They are VASP's, all raised by 0.05 eV, which is our DFT code's difference from it on single points at a charge of −3, each with its own elements. That is because VASP's PAW files here are lighter."}, "values": {"host_band_gap_in_HSE06_eV": 5.44, "stable_charges": null, "transition_levels": [{"charges": "-1/-2", "above_valence_band_eV": null, "below_conduction_band_eV": null}, {"charges": "-2/-3", "rests_on": "the carrier's orbital in the distorted cell without it, which avoids self-interaction", "above_valence_band_eV": 1.75, "below_conduction_band_eV": 3.69, "kind": "hole localised at the defect"}], "formation_energy_with_fermi_level_at_valence_band_top_eV": {"-1": null, "-2": 9.86, "-3": 11.62}, "formation_energy_with_fermi_level_in_mid_gap_eV": 3.46, "growth_for_these_energies": {"favours_the_defect": "most", "chemical_potentials_from_elements_at_0_K_eV": {"Sr": -6.04, "Ta": -8.49}, "in_equilibrium_with": ["O₂ gas at 1000 K and 1 bar", "solid Li₃TaO₄ (structure from our own calculations)", "solid SrTa₂O₆ from the Materials Project"]}, "unpaired_electrons": {"-2": 1, "-3": 0}, "capture_of_a_carrier": {"charge_before": -2, "captures": "electron", "zero_phonon_line_eV": 3.69, "relaxation_energy_eV": 1.49, "mean_phonon_energy_meV": 63, "huang_rhys_factor": 23.5, "classical_barrier_to_nonradiative_capture_eV": 0.81, "emission_peak_if_radiative_eV": 2.2, "emission_width_at_300_K_eV": 0.79}}, "bader_charges": {"method": "Bader's partition of r²SCAN's density in our DFT code, on VASP's structures and spins, in units of e. They are usually much smaller than formal charges.", "by_the_cell's_charge": {"+3": {"guest": 1.64, "atom_that_it_replaces": 3.05, "nearest_neighbours": [{"element": "O", "count": 6, "mean_charge": -0.91, "in_the_perfect_crystal": -1.32}]}, "+1": {"guest": 1.64, "atom_that_it_replaces": 3.05, "nearest_neighbours": [{"element": "O", "count": 6, "mean_charge": -1.1, "in_the_perfect_crystal": -1.32}]}, "−3": {"guest": 1.58, "atom_that_it_replaces": 3.05, "nearest_neighbours": [{"element": "O", "count": 6, "mean_charge": -1.31, "in_the_perfect_crystal": -1.32}]}}}, "second_code": {"method": "Our DFT code repeated the stable states in r²SCAN as single points on VASP's structures and spins, with its own PAW files and its own energies of the elements. It then searched each for a lower electronic state, with the spin free and the atoms held. The structures, the band edges, any change in a larger supercell and any hydrogen-like estimate are taken from the first calculation, so those aren't checked. For a localised carrier only the closed shell at its structure was repeated, since its energy is taken from that.", "levels_above_valence_band": {"(−2/−3)": {"VASP_eV": 1.75, "dft_eV": 1.75, "difference_as_percent_of_the_gap": -0.1}}, "formation_energy_from_the_elements_in_mid_gap": {"VASP_eV": 5.86, "dft_eV": 5.91, "difference_as_percent": 0.9}, "search_by_charge": {"+3": "It found no state more than 0.05 eV lower.", "+1": "It found no state more than 0.05 eV lower.", "−3": "It found no state more than 0.05 eV lower."}}}, "HSE06": {"method": {"name": "HSE06 supercell at one k-point, with the atoms relaxed from where r²SCAN left them after a search in PBEsol, and also from where the other hybrid did, and corrected for its size, with r²SCAN's changes of energy in a larger supercell of 190 atoms", "program": "Our DFT code, after the semilocal runs in VASP 6.6.1, with our own scripts for the search, the relaxations and the size correction", "known_error": "As it's run here, against 18 measured levels of s and p elements on a site (13 in Si or Ge), this method was 0.08 eV off on average, or 9% of the gap (36% at worst), and mostly too high, where guessing mid-gap is 32% off. That passed our mark. The tests of the method as it's run here weren't blind: the calculation, and our rules for which values count, were refined after results on those cases had been seen, though nothing was fitted to them. It usually binds a localised hole less deeply than the study in r²SCAN does."}, "values": {"host_band_gap_eV": 5.43, "stable_charges": [3, 1, -3], "transition_levels": [{"charges": "+3/+1", "above_valence_band_eV": 1.33, "below_conduction_band_eV": 4.1}, {"charges": "+1/-3", "above_valence_band_eV": 1.77, "below_conduction_band_eV": 3.65}], "further_charges_may_be_stable": true}}, "DD-RSH-CAM": {"method": {"name": "DD-RSH-CAM supercell at one k-point, with the atoms relaxed from where r²SCAN left them after a search in PBEsol, and corrected for its size, with r²SCAN's changes of energy in a larger supercell of 190 atoms", "program": "Our DFT code, after the semilocal runs in VASP 6.6.1, with our own scripts for the search, the relaxations and the size correction", "known_error": "As it's run here, against 16 measured levels of s and p elements on a site (13 in Si or Ge), this method was 0.10 eV off on average, or 10% of the gap (42% at worst), and mostly too high, where guessing mid-gap is 31% off. That passed our mark. It gave no value for 2 more. The tests of the method as it's run here weren't blind: the calculation, and our rules for which values count, were refined after results on those cases had been seen, though nothing was fitted to them. Localised holes have come out over 1 eV too deep, which for Li in MgO is over 150% of the measured depth."}, "values": {"host_band_gap_eV": 6.54, "stable_charges": [3, 1, -3], "further_charges_may_be_stable": true, "transition_levels": [{"charges": "+3/+1", "above_valence_band_eV": 2.13, "below_conduction_band_eV": 4.41}, {"charges": "+1/-3", "above_valence_band_eV": 2.59, "below_conduction_band_eV": 3.95}]}}}, "formation_energy_from_the_elements_in_mid_gap": {"about": "The guest comes from its element at 0 K, and any atom that it replaces returns to its own, so no compound limits their chemical potentials. The Fermi level is in the middle of HSE06's gap, and each method has its own lowest charge there. The elements have r²SCAN's structures and magnetic orders in each method, but for weak moments and moves worth under 0.05 eV, and any change that r²SCAN found in a larger supercell is added in each. Unless it's noted otherwise, the r²SCAN and rev-vdW-DF2 values are VASP's, shifted by our DFT code's difference from it on single points in r²SCAN. The HSE06 value comes from the same code and supercells as its levels, with no dispersion forces. The rev-vdW-DF2 value comes from single points in VASP on r²SCAN's structures and spins, at each charge within 0.5 eV of the lowest in r²SCAN. HSE06's and rev-vdW-DF2's formation energies haven't been checked against measurements. HSE06's value rests on elemental Ta, and a hybrid is poorly suited to a metal with partly filled d bands.", "r²SCAN": {"program": "VASP, shifted towards our DFT code", "charge": -3, "energy_eV": 5.91}, "HSE06": {"program": "our DFT code", "charge": -3, "energy_eV": 6.1, "by_charge_with_fermi_level_at_valence_band_top_eV": {"+3": 4.49, "+1": 7.15, "−3": 14.24}}, "rev-vdW-DF2": {"program": "VASP, shifted towards our DFT code", "charge": -3, "energy_eV": 5.54}, "agreement": {"on_the_sign": "they agree", "spread_eV": 0.56, "spread_as_percent_of_the_mean_size": 10}}, "explaining_quantities": {"about": "These are for the first supercell, and the charges that came out stable, except those whose energy is only an estimate. Each functional relaxes from the last one's structure, and stops once it's predicted to gain under 8 meV more (16 in r²SCAN, after its first step), so distances may be a few hundredths of an Å off its own minimum, or still the last one's. One k-point can split bonds that should be equal, by as much as 6% for a soft centre in a narrow gap, and so a splitting of that size doesn't show a real distortion. A guest's move off its site may be false too. Orbitals are Kohn–Sham ones at the supercell's one k-point, which misses the band edges, and count from that functional's own valence-band top with no correction for the cell's charge, so they aren't transition levels. The nearest atoms needn't all be bonded.", "host_band_edges_on_r²SCAN's_structure_with_the_mean_potentials_aligned": {"r²SCAN": {"valence_band_top_eV": 0.0, "conduction_band_bottom_eV": 4.33}, "HSE06": {"valence_band_top_eV": -0.72, "conduction_band_bottom_eV": 4.71}}, "host_static_permittivity_in_r²SCAN_principal_values": [34.2, 39.5, 39.5], "r²SCAN": {"moments_and_shares": "within VASP's atomic spheres", "nearest_atoms_of_the_replaced_atom_Å": {"O": [1.92, 1.92, 1.92, 2.06, 2.07, 2.07]}, "by_charge": {"+3": {"is_settled": false, "nearest_atoms_Å": {"O": [2.31, 2.38, 2.39, 2.4, 2.52, 2.55]}, "guest_off_its_site_Å": 0.49, "largest_move_of_a_host_atom_Å": 1.57, "the_cell's_moment_μB": 0, "highest_filled_orbital": {"eV": 0.24, "percent_on_the_guest": 2}, "lowest_empty_orbital": {"eV": 3.59, "percent_on_the_guest": 1}}, "+1": {"is_settled": false, "nearest_atoms_Å": {"O": [2.36, 2.43, 2.45, 2.46, 2.49]}, "guest_off_its_site_Å": 0.34, "largest_move_of_a_host_atom_Å": 0.85, "the_cell's_moment_μB": 0, "highest_filled_orbital": {"eV": 0.18, "percent_on_the_guest": 3}, "lowest_empty_orbital": {"eV": 3.91, "percent_on_the_guest": 4}}, "-2": {"is_settled": false, "nearest_atoms_Å": {"O": [2.26, 2.27, 2.39, 2.39, 2.41]}, "guest_off_its_site_Å": 0.22, "largest_move_of_a_host_atom_Å": 0.6, "percent_of_the_trapped_carrier_on_the_guest": 6}, "-3": {"is_settled": false, "nearest_atoms_Å": {"O": [2.27, 2.27, 2.27, 2.39, 2.39, 2.39]}, "guest_off_its_site_Å": 0.16, "largest_move_of_a_host_atom_Å": 0.46, "the_cell's_moment_μB": 0, "highest_filled_orbital": {"eV": 0.37, "percent_on_the_guest": 3}, "lowest_empty_orbital": {"eV": 4.38, "percent_on_the_guest": 0}}}}, "HSE06": {"moments_and_shares": "Hirshfeld's and Voronoi's, in our DFT code", "nearest_atoms_of_the_replaced_atom_Å": {"O": [1.91, 1.91, 1.91, 2.06, 2.06, 2.07]}, "by_charge": {"+3": {"nearest_atoms_Å": {"O": [2.38, 2.39, 2.39, 2.52, 2.57]}, "guest_off_its_site_Å": 0.47, "largest_move_of_a_host_atom_Å": 1.59, "the_cell's_moment_μB": 0, "highest_filled_orbital": {"eV": 0.22, "percent_on_the_guest": 0}, "lowest_empty_orbital": {"eV": 5.25, "percent_on_the_guest": 1}}, "+1": {"nearest_atoms_Å": {"O": [2.35, 2.42, 2.44, 2.48, 2.52]}, "guest_off_its_site_Å": 0.3, "largest_move_of_a_host_atom_Å": 0.87, "the_cell's_moment_μB": 0, "highest_filled_orbital": {"eV": 0.15, "percent_on_the_guest": 2}, "lowest_empty_orbital": {"eV": 5.36, "percent_on_the_guest": 0}}, "-3": {"nearest_atoms_Å": {"O": [2.26, 2.27, 2.27, 2.39, 2.39, 2.39]}, "guest_off_its_site_Å": 0.14, "largest_move_of_a_host_atom_Å": 0.45, "the_cell's_moment_μB": 0, "highest_filled_orbital": {"eV": 0.32, "percent_on_the_guest": 2}, "lowest_empty_orbital": {"eV": 5.53, "percent_on_the_guest": 0}}}}, "DD-RSH-CAM": {"moments_and_shares": "Hirshfeld's and Voronoi's, in our DFT code", "nearest_atoms_of_the_replaced_atom_Å": {"O": [1.9, 1.9, 1.91, 2.06, 2.06, 2.06]}, "by_charge": {"+3": {"nearest_atoms_Å": {"O": [2.36, 2.37, 2.39, 2.5, 2.56]}, "guest_off_its_site_Å": 0.43, "largest_move_of_a_host_atom_Å": 1.61, "the_cell's_moment_μB": 0, "highest_filled_orbital": {"eV": 0.2, "percent_on_the_guest": 1}, "lowest_empty_orbital": {"eV": 6.5, "percent_on_the_guest": 0}}, "+1": {"nearest_atoms_Å": {"O": [2.28, 2.34, 2.4, 2.42, 2.48, 2.53]}, "guest_off_its_site_Å": 0.28, "largest_move_of_a_host_atom_Å": 0.87, "the_cell's_moment_μB": 0, "highest_filled_orbital": {"eV": 0.12, "percent_on_the_guest": 2}, "lowest_empty_orbital": {"eV": 6.49, "percent_on_the_guest": 0}}, "-3": {"nearest_atoms_Å": {"O": [2.27, 2.27, 2.27, 2.38, 2.38, 2.38]}, "guest_off_its_site_Å": 0.11, "largest_move_of_a_host_atom_Å": 0.45, "the_cell's_moment_μB": 0, "highest_filled_orbital": {"eV": 0.33, "percent_on_the_guest": 2}, "lowest_empty_orbital": {"eV": 6.67, "percent_on_the_guest": 0}}}}}, "structure": {"host": {"relaxed_in": "r²SCAN", "relaxed_by": "our DFT code", "cell": {"a": 5.137, "c": 13.801}, "sites": [["Li", "6a", 0, 0, 0], ["Ta", "6a", 0, 0, 0.2171], ["O", "18b", 0.0471, 0.3436, 0.286]], "starting_structure": "a measured one from the Crystallography Open Database"}, "defect_in_r²SCAN": {"supercell_vectors_Å": [[5.137, -8.898, 0.0], [-5.137, -8.898, 0.0], [-5.137, -2.966, -9.201]], "the_16_nearest_atoms_from_the_guest_by_charge_Å": {"+3, not settled": [["O", 2.17, -0.48, 0.61], ["O", -1.44, -0.06, -1.9], ["O", -0.71, 2.22, 0.53], ["O", 1.12, 1.16, -1.78], ["O", 0.71, -1.91, -1.49], ["O", -0.29, -2.47, -0.57], ["O", -1.58, -0.1, 2.67], ["Li", -2.52, 1.33, 1.26], ["O", -3.07, -0.46, 0.48], ["Li", 0.17, 2.8, -1.42], ["Li", -2.45, -1.55, -1.28], ["Li", 0.12, -0.05, -3.18], ["Li", 2.91, 1.18, 1.26], ["Li", 2.82, -1.65, -0.89], ["O", 1.21, 1.31, 2.91], ["O", 1.82, 2.87, 0.73]], "+1, not settled": [["O", -0.84, 2.02, 0.71], ["O", 0.72, -1.32, -1.81], ["O", -1.72, 0.29, -1.69], ["O", 0.92, 1.57, -1.64], ["O", -1.59, -1.78, 0.58], ["O", 2.42, -0.12, 0.55], ["Li", -0.07, 0.11, -3.04], ["Li", 2.56, -1.25, -1.22], ["Li", -2.6, -1.36, -1.23], ["Li", -0.09, 3.07, -0.89], ["Li", -0.09, -2.95, 1.39], ["O", 0.68, -1.4, 2.88], ["O", 1.78, -2.69, 0.72], ["Li", -2.63, 1.76, 1.32], ["Li", 2.63, 1.79, 1.42], ["O", -1.88, 0.3, 2.92]], "-2, not settled": [["O", 2.09, -0.26, 0.81], ["O", -1.15, -1.79, 0.81], ["O", -0.97, 1.96, 0.72], ["O", 0.94, 1.37, -1.71], ["O", -1.69, 0.0, -1.69], ["O", 0.8, -1.58, -1.64], ["Li", 0.02, -0.04, -2.99], ["Li", -0.01, 2.88, -0.93], ["Li", -2.5, -1.56, -0.86], ["Li", 2.58, -1.51, -0.85], ["Li", 2.65, 1.44, 1.41], ["Li", -2.68, 1.43, 1.44], ["Li", 0.06, -3.1, 1.42], ["O", 1.57, 3.0, 0.75], ["O", 0.99, 1.49, 2.99], ["O", -1.86, 0.01, 2.99]], "-3, not settled": [["O", 2.09, -0.14, 0.87], ["O", -1.18, -1.73, 0.86], ["O", -0.91, 1.89, 0.86], ["O", 0.81, -1.52, -1.66], ["O", -1.72, 0.07, -1.66], ["O", 0.91, 1.46, -1.66], ["Li", 0.0, 0.01, -2.97], ["Li", 2.56, -1.42, -0.82], ["Li", -2.52, -1.49, -0.82], ["Li", -0.04, 2.93, -0.82], ["Li", 0.02, -3.03, 1.47], ["Li", 2.62, 1.55, 1.48], ["Li", -2.64, 1.51, 1.48], ["O", 1.9, -2.88, 0.78], ["O", 1.55, 3.1, 0.78], ["O", -3.46, -0.19, 0.79]]}}}, "notes": {"on all the methods": ["Charges from +3 to −3 were calculated, in a supercell of 80 atoms whose images lie 10.3 Å apart. There, at one mean-value k-point, away from Γ, VASP relaxed 120 defect structures with PBEsol, and then, with r²SCAN, the best at each charge that the defect held. A relaxation stops, often at its first step in the second functional, once it is predicted to gain under 4 meV more in the first or 8 meV in the second (16 after its first step), and that gain is counted. One that runs out of steps may have up to 50 meV left. The size correction (after Kumagai and Oba) uses a static permittivity of 34 to 39 by axis. Of the structures in PBEsol, 68 began from random distortions, at charges of +3, +2, +1, 0, −1, −2 and −3, and two of these came to no usable end. Where PBEsol left other forms near the best there, the lowest few were relaxed in r²SCAN too. That stage found no clearly lower state that is counted. Since the first supercell's size can decide between close structures, one more of them, at a charge of +1, was relaxed in r²SCAN in a larger one too. No clearly lower state came of that.", "This Sr has no valence electron left to give once the defect's charge is −3, so at +1 and +3 the further holes are on the host's atoms.", "Only the nearest neighbours are listed, so longer bonds may be left out.", "Every value leaves out spin–orbit coupling, which in r²SCAN narrows the host's gap by 0.12 eV (3%).", "The host was relaxed with its symmetry kept. On a coarser k-mesh that both codes took, VASP's gap with the supercell's PAW files differs from our DFT code's in HSE06 by −0.098 eV (−1.8%), and in DD-RSH-CAM by −0.198 eV (−3.0%). The conduction-band bottom is set by our DFT code's gap, so depths below it from VASP's cells would change by as much against VASP's own.", "DD-RSH-CAM's share of exact exchange comes from the electronic permittivity in r²SCAN, and wasn't made self-consistent. Fitted to the screening in the random-phase approximation on r²SCAN's bands, its inverse range is 1.42 Å⁻¹.", "The search can still miss a lower structure. In 91 settled defects of a random sample, twelve further random starting structures at each charge that they held lowered the least energy at some Fermi level by over 0.1 eV in 11, in r²SCAN's first supercell. The median of those falls was 0.4 eV (17% of the gap), and the largest 1.9 eV. Counting unstable charges too, 27 of 424 states fell by over 0.1 eV. This record's values include no such further random structures.", "To scale any error here, 0.1 eV is 1.8% of this crystal's gap in HSE06. The tests and other runs of ours that the methods' notes cite mostly used earlier builds of the programs."], "on r²SCAN": ["Aligned by the mean electrostatic potential, HSE06's valence-band top lies 0.72 eV below r²SCAN's, and its conduction-band bottom 0.38 eV above r²SCAN's, whose gap is 4.33 eV with the supercell's settings. Unless it is said below, a deep level stays put while those edges move, so its depth changes by that edge's shift.", "With r²SCAN, VASP also relaxed the states that are stable or nearly so in a larger supercell, of 190 atoms whose images lie 13.7 Å apart, and corrected them likewise. That changed their energies by +0.02 eV at +3, −0.02 eV at +2, −0.08 eV at +1, −0.02 eV at 0, −0.08 eV at −1, −0.10 eV at −2, −0.12 eV at −2 with the hole trapped and −0.17 eV at −3. The results include those changes, while the structures and the relaxation that follows a capture are the first cell's. Any other charge takes the change of the nearest one that was repeated without a trapped carrier. Counting from the valence-band top, the first cell alone gave (+3/+1) at 1.28 eV; (+1/0) at 1.61 eV; (0/−2) at 1.63 eV; (−2/−3) at 1.80 eV. Not all of that is settled. A still larger cell might move the formation energy by up to as much again, either way.", "At the level (−2/−3) the hole is localised on a single O (one with 2 Li, 1 Sr and 1 Ta neighbours). Its energy is taken from the orbital that it empties, in the distorted cell with that orbital filled, since r²SCAN would spread it out, and moves with the valence-band top from r²SCAN to HSE06.", "At a charge of −3, it has 6 O at 2.27 to 2.39 Å, where Ta had 6 O at 1.91 to 2.07 Å. At a charge of +1, it has 6 O at 2.30 to 2.49 Å, where Ta had 6 O at 1.91 to 2.07 Å, and lies 0.3 Å off the site, and 2 O atoms have moved 0.8 to 0.9 Å away from the defect's site, and two O have formed a bond of 1.50 Å. At a charge of +3, it has 6 O at 2.31 to 2.55 Å, where Ta had 6 O at 1.91 to 2.07 Å, and lies 0.5 Å off the site, and one O atom has moved 1.6 Å off its site, and two O have formed a bond of 1.47 Å. At a charge of −2 the defect has the localised hole. 59% of its orbital is on one O, with 23% on another O and 6% on one Sr nearby. The first O's bond to Ta, of 1.86 Å, lengthens by 0.18 Å, its 2 bonds to Li, of 1.87 to 2.16 Å, change by between −0.04 and +0.06 Å, and its bond to Sr, of 2.27 Å, lengthens by 0.03 Å.", "At a charge of −2 the defect can capture an electron from the conduction-band bottom, which frees 3.69 eV. The atoms then move, by 3.2 amu^½ Å in mass-weighted distance, and give 1.49 eV to phonons, so the emission peaks at 2.20 eV. Of that relaxation, 0.39 eV is the correction for the cell's size, mostly for the ions' polarisation beyond it. The motion and its forces are only those within the cell. By the forces that set off that motion, the phonons' mean energy is 63 meV, and so the Huang–Rhys factor is 24. That makes the band 0.72 eV wide at half its height in the cold, and 0.79 eV at 300 K. The two states' parabolas cross 0.81 eV up, which is the classical barrier to capture without light. Any error in HSE06's gap passes into these energies. Stiff modes rule the phonons' mean energy, so the Huang–Rhys factor is a lower bound. In our tests of an earlier version of this method in GaN, emission peaks were 0.15 to 0.9 eV too low, or 4 to 26% of its gap.", "These further numbers aren't settled. States at a charge of 0 and −1 aren't counted, since this method can't put a further, loosely held hole on the same footing as the trapped first one. If they are counted, then by r²SCAN's own states, at +3, +2, +1, 0, −1, −2 and −3, without the trapped one, the metastable (−1/−2) lies 1.50 eV above the valence-band top, (+1/−3) lies 1.65 eV above the valence-band top and the metastable (0/−1) lies 1.81 eV above the valence-band top.", "By this method a hole also traps itself in the perfect crystal, by 0.79 eV, so no more than the rest of its depth binds it to the defect. Whether a charge more positive than −1 is stable isn't known, since that turns on an energy that this method can't give.", "These numbers aren't settled, and are only for information. The charges that came out stable are +3, +1, −2 and −3. With the Fermi level at the valence-band top, the formation energy came out at 2.57 eV at a charge of +3, 3.91 eV at +2, 5.03 eV at +1 and 9.77 eV or less at −1. A bound isn't a run's energy, but that of the next charge with a weakly bound carrier added. Counted from the valence-band top, the runs put the level (+3/+1) at 1.23 eV and the level (+1/−2) at 1.61 eV.", "O₂ is taken as no richer than at 1000 K and 1 bar, and all else is at 0 K. With the Fermi level less than 1.57 eV below the conduction-band bottom its energy is below zero, so it would form until it had pushed the Fermi level back.", "The supercell's shape and volume were held, and the strain around this Sr reaches its images, so the formation energies may be too high or too low.", "In such a compound of Ta, HSE06's gap may be too wide as well as too narrow, and the levels' depths err with it. The edges' error also passes into the formation energies of charged states, and of those with a shallow or localised carrier.", "The chemical potentials rest on energies at 0 K in r²SCAN, by our DFT code, of the elements, the host and any competing phases, each relaxed within its symmetry and searched for lower magnetic states in small cells. Those phases were picked from lists of known and predicted crystals by earlier calculations and learned potentials' estimates, so one may have been missed. Unmeasured cells that seem to be only the host with a little of the guest weren't counted.", "Between the charges +3 and +1 this Sr's Bader charge changes by only 0.01 e, so the carriers that make that difference probably lie mostly on the host's atoms.", "Between the charges +1 and −3 this Sr's Bader charge changes by only 0.06 e, so the carriers that make that difference probably lie mostly on the host's atoms."], "on HSE06": ["Our DFT code then relaxed the perfect cell and ten of the defect's structures in HSE06, on the same lattice. The perfect cell's atoms moved by up to 0.02 Å, which gained 0.08 eV, and the defect's structures were given the same moves beforehand. The valence-band top and the gap of 5.43 eV are HSE06's by our DFT code for the crystal's own cell, whose atoms were relaxed likewise, but on a k-mesh and with its symmetry kept. That narrowed the gap by 0.01 eV.", "At each structure's end our DFT code searched for a lower electronic state, with the net spin free. The atoms were held in that search, so it can miss a state that is lower only once they have moved. For the states that count it found none more than 0.03 eV lower.", "At a charge of −1 the defect was also relaxed from the structure and spin that it has in DD-RSH-CAM, which gave no clearly lower state that it holds tightly.", "With r²SCAN, VASP also relaxed the states that are stable or nearly so in a larger supercell, of 190 atoms whose images lie 13.7 Å apart, and corrected them likewise. That changed their energies by +0.02 eV at +3, −0.02 eV at +2, −0.08 eV at +1, −0.02 eV at 0, −0.08 eV at −1, −0.12 eV at −2 and −0.17 eV at −3. HSE06 wasn't run in that cell, and its energies at those charges are given the same changes. Any other charge takes the change of the nearest one that was repeated without a trapped carrier. Where its own hole is spread and not trapped, that state takes the change of the one without it.", "As the Fermi level rises through the gap, the defect's charge goes from +3 to +1, then −3. (+3/+1) lies 1.33 eV above the valence-band top and 4.10 eV below the conduction-band bottom. It takes more than one electron at once (negative U), and there the charge +2 lies 0.16 eV higher. (+1/−3) lies 1.77 eV above the valence-band top and 3.65 eV below the conduction-band bottom. It takes more than one electron at once (negative U), and there the charge 0 lies 0.23 eV higher, −1 lies 0.60 eV higher and −2 lies 0.23 eV higher.", "Counting from the valence-band top, the study from r²SCAN's energies, in HSE06's gap of 5.44 eV on r²SCAN's structure, has (+3/+1) at 1.23 eV; (+1/−2) unsettled at 1.61 eV; (−2/−3) at 1.75 eV. That study's energy at a charge of −2 isn't plain r²SCAN's, whose self-interaction tends to spread a carrier. The trapped hole's energy is taken from its orbital, as calculated in the same structure without that carrier. Not all of that study's levels are settled.", "At a charge of −3, it has 6 O at 2.26 to 2.39 Å, where Ta had 6 O at 1.90 to 2.07 Å. At a charge of +3, it has 6 O at 2.30 to 2.57 Å, where Ta had 6 O at 1.90 to 2.07 Å, and lies 0.5 Å off the site, and one O atom has moved 1.6 Å off its site, and two O have formed a bond of 1.42 Å.", "The defect's own relaxation in HSE06 gained 0.09 eV at +3, 0.13 eV at +2, 0.05 eV at +1, 0.04 eV at 0, 0.03 eV at −1, 0.02 eV at −2 and 0.02 eV at −3. With self-interaction taken out, the study in r²SCAN traps a hole 1.75 eV from the valence-band top, at a charge of −2. Methods can differ by half an eV or more on such a carrier, even on one structure.", "The following capture's numbers are only for information, and aren't settled, since one of its two states isn't counted as stable. At a charge of +1 the defect can capture an electron from the conduction-band bottom, which frees 3.42 eV. Its luminescence isn't settled, since with the atoms held the charge of 0 didn't stay on the defect, so these numbers are only for information. The atoms then move, by 4.6 amu^½ Å in mass-weighted distance, and give 3.51 eV to phonons, which is more than that, so it gives off no light. Of that relaxation, 0.26 eV is the correction for the cell's size, mostly for the ions' polarisation beyond it. The motion and its forces are only those within the cell. By the forces that set off that motion, the phonons' mean energy is 19 meV, and so the Huang–Rhys factor is 187. The two states' parabolas cross 0.00 eV up, which is the classical barrier to capture without light. Any error in HSE06's gap passes into these energies. This capture is at the level (+1/0), 2.00 eV above the valence-band top and 3.42 eV below the conduction-band bottom. That isn't among the levels above, since the state at a charge of 0 misses being stable by 0.23 eV where it comes nearest. In that state, with one unpaired electron and 65% of the atoms' spin on one O, it has 6 O at 2.28 to 2.46 Å, where Ta had 6 O at 1.90 to 2.07 Å, and lies 0.3 Å off the site, and one O atom has moved 0.9 Å away from the defect's site, and two O have formed a bond of 1.46 Å.", "In such a compound of Ta, HSE06's gap may be too wide as well as too narrow, and the levels' depths err with it.", "The search didn't go past a charge of +3, at which two O are bonded to each other. Such a state can often take a further hole, so a higher charge may be stable.", "At a charge of +3, some of the holes are in a bond between the host's own O atoms. In HSE06 the lowest such bond that we found in the perfect crystal, calculated likewise, has its own level (+2/0) 0.88 eV above the valence-band top. To move two of the defect's holes into one far away would cost 0.89 eV at +3. The perfect crystal wasn't tried with several such bonds, which may attract each other, so a level at which a second one forms may still be the host's."], "on DD-RSH-CAM": ["Our DFT code then relaxed the perfect cell and nine of the defect's structures in DD-RSH-CAM, on the same lattice. The perfect cell's atoms moved by up to 0.04 Å, which gained 0.30 eV, and the defect's structures were given the same moves beforehand. The valence-band top and the gap of 6.54 eV are DD-RSH-CAM's by our DFT code for the crystal's own cell, whose atoms were relaxed likewise, but on a k-mesh and with its symmetry kept. That narrowed the gap by 0.01 eV. DD-RSH-CAM's share of exact exchange falls from 100% at short range to 22% at long range, which is the inverse of the crystal's electronic permittivity, and is half way between at 0.3 Å. Where a band edge is made of d levels whose shell isn't full, DD-RSH-CAM's gap can be far too wide: by 1 to 3 eV in the monoxides from MnO to NiO (Liu et al., 2020, J. Phys.: Condens. Matter 32, 015502). In our tests it is 0.7 eV too wide in TiO₂, whose shell is empty, and in LiCoO₂, whose cobalt has no moment, it is 6.5 eV where HSE06 gives 4.2.", "At each structure's end our DFT code searched for a lower electronic state, with the net spin free. The atoms were held in that search, so it can miss a state that is lower only once they have moved. For the states that count it found none more than 0.03 eV lower.", "With r²SCAN, VASP also relaxed the states that are stable or nearly so in a larger supercell, of 190 atoms whose images lie 13.7 Å apart, and corrected them likewise. That changed their energies by +0.02 eV at +3, −0.02 eV at +2, −0.08 eV at +1, −0.02 eV at 0, −0.08 eV at −1, −0.12 eV at −2 and −0.17 eV at −3. DD-RSH-CAM wasn't run in that cell, and its energies at those charges are given the same changes. Any other charge takes the change of the nearest one that was repeated without a trapped carrier. Where its own hole is spread and not trapped, that state takes the change of the one without it.", "As the Fermi level rises through the gap, the defect's charge goes from +3 to +1, then −3. (+3/+1) lies 2.13 eV above the valence-band top and 4.41 eV below the conduction-band bottom. It takes more than one electron at once (negative U), and there the charge +2 lies 0.11 eV higher. (+1/−3) lies 2.59 eV above the valence-band top and 3.95 eV below the conduction-band bottom. It takes more than one electron at once (negative U), and there the charge 0 lies 0.05 eV higher, −1 lies 0.36 eV higher and −2 lies 0.12 eV higher.", "Counting from the valence-band top, the study from r²SCAN's energies, in HSE06's gap of 5.4 eV, has (+3/+1) at 1.23 eV; (+1/−2) unsettled at 1.61 eV; (−2/−3) at 1.75 eV. That puts (+3/+1) 4.21 eV and (−2/−3) 3.69 eV below HSE06's conduction-band bottom. That study's energy at a charge of −2 isn't plain r²SCAN's, whose self-interaction tends to spread a carrier. The trapped hole's energy is taken from its orbital, as calculated in the same structure without that carrier. Not all of that study's levels are settled.", "At a charge of −3, it has 6 O at 2.27 to 2.38 Å, where Ta had 6 O at 1.90 to 2.07 Å. At a charge of +1, it has 6 O at 2.28 to 2.53 Å, where Ta had 6 O at 1.90 to 2.07 Å, and lies 0.3 Å off the site, and 2 O atoms have moved 0.9 Å away from the defect's site, and two O have formed a bond of 1.44 Å. At a charge of +3, it has 6 O at 2.30 to 2.56 Å, where Ta had 6 O at 1.90 to 2.07 Å, and lies 0.4 Å off the site, and one O atom has moved 1.6 Å off its site, and two O have formed a bond of 1.40 Å.", "The defect's own relaxation in DD-RSH-CAM gained 0.21 eV at +3, 0.22 eV at +2, 0.13 eV at +1, 0.16 eV at 0, 0.15 eV at −1, 0.08 eV at −2 and 0.05 eV at −3. With self-interaction taken out, the study in r²SCAN traps a hole 1.75 eV from the valence-band top, at a charge of −2. Methods can differ by half an eV or more on such a carrier, even on one structure.", "The following capture's numbers are only for information, and aren't settled, since one of its two states isn't counted as stable. At a charge of +1 the defect can capture an electron from the conduction-band bottom, which frees 3.89 eV. Its luminescence isn't settled, since a carrier has a wide orbital, which in so small a cell gains too much by exchange with itself, so these numbers are only for information. The atoms then move, by 5.7 amu^½ Å in mass-weighted distance, and give 3.70 eV to phonons, so the emission peaks at 0.20 eV. Of that relaxation, 0.25 eV is the correction for the cell's size, mostly for the ions' polarisation beyond it. The motion and its forces are only those within the cell. By the forces that set off that motion, the phonons' mean energy is 16 meV, and so the Huang–Rhys factor is 230. That makes the band 0.57 eV wide at half its height in the cold, and 1.05 eV at 300 K. The two states' parabolas cross 0.00 eV up, which is the classical barrier to capture without light. Any error in DD-RSH-CAM's gap passes into these energies. This capture is at the level (+1/0), 2.65 eV above the valence-band top and 3.89 eV below the conduction-band bottom. That isn't among the levels above, since the state at a charge of 0 misses being stable by 0.05 eV where it comes nearest. In that state, with one unpaired electron and 80% of the atoms' spin on one O, it has 6 O at 2.28 to 2.47 Å, where Ta had 6 O at 1.90 to 2.07 Å, and lies 0.3 Å off the site, and one O atom has moved 0.9 Å away from the defect's site, and two O have formed a bond of 1.43 Å.", "At a charge of +3, some of the holes are in a bond between the host's own O atoms. In DD-RSH-CAM the lowest such bond that we found in the perfect crystal, calculated likewise, has its own level (+2/0) 1.66 eV above the valence-band top. To move two of the defect's holes into one far away would cost 0.94 eV at +3. The perfect crystal wasn't tried with several such bonds, which may attract each other, so a level at which a second one forms may still be the host's."]}, "run_times": ["HSE06 single point, with a search for lower states, in our DFT code, 2 runs (80 atoms): 482 to 1,689 s each on 8 vCPUs (AMD EPYC, Intel Xeon).", "HSE06 relaxation, with a search for lower states, in our DFT code, 11 runs (80 atoms): 239 to 3,849 s each on 8 vCPUs (AMD EPYC, Intel Xeon).", "HSE06 band edges of the host in our DFT code (10 atoms): 16 s on 16 vCPUs (AMD EPYC).", "HSE06 relaxation of the host's own cell in our DFT code (10 atoms): 72 s on 8 vCPUs (Intel Xeon).", "HSE06 band edges of the host in our DFT code (10 atoms): 183 s on 8 vCPUs (Intel Xeon).", "DD-RSH-CAM single point, with a search for lower states, in our DFT code, 2 runs (80 atoms): 613 to 993 s each on 8 vCPUs (AMD EPYC).", "DD-RSH-CAM relaxation, with a search for lower states, in our DFT code, 10 runs (80 atoms): 610 to 14,208 s each on 8 vCPUs (AMD EPYC, Intel Xeon).", "DD-RSH-CAM band edges of the host in our DFT code (10 atoms): 32 s on 16 vCPUs (AMD EPYC).", "DD-RSH-CAM relaxation of the host's own cell in our DFT code (10 atoms): 115 s on 8 vCPUs (AMD EPYC).", "DD-RSH-CAM band edges of the host in our DFT code (10 atoms): 120 s on 8 vCPUs (AMD EPYC).", "HSE06 single point of a reference in our DFT code, 2 runs (1 atoms): 17 to 27 s each on 8 vCPUs (AMD EPYC).", "r²SCAN single point, with a search for lower states, in our DFT code, 5 runs (80 atoms): 70 to 239 s each on 8 vCPUs (Intel Xeon).", "r²SCAN single point of a reference in our DFT code, 2 runs (1 atoms): 3 to 4 s each on 8 vCPUs (AMD EPYC).", "G₀W₀ of the host in our DFT code (10 atoms): 7 s on 16 vCPUs (AMD EPYC).", "G₀W₀ of a doped supercell in our DFT code, 2 runs (80 atoms): 67 to 69 s each on 16 vCPUs (AMD EPYC)."]}